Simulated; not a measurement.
{"formula": "Rb2BiNpS4", "space_group": "P2/m", "property": "effective masses", "method": {"name": "r²SCAN+rVV10 without spin–orbit coupling or phonons, as the bare bands' conductivity masses, averaged over each edge's carriers at 300 K", "program": "The DFT code and BoltzTraP2 26.3.1"}, "notes": ["A carrier's mass is the harmonic mean over directions.", "The distance to the next band is the least at one k-point, among the states within 0.1 eV of the edge.", "The moments are held in their order, which a real crystal may have lost at 300 K. Another order, even of nearly the same energy, can halve or double a heavy mass.", "Values are capped at 50 mₑ. A heavier mass is only rough, and the interpolation's noise can make it far too light.", "In reality an actinide's 5f bands are much changed by spin–orbit coupling and by correlation, which are left out, so the figures for any edge that is made of them are only a rough guide.", "The remaining notes are on the crystal's structure and ground state.", "A partly filled 5f shell has several states in r²SCAN, and a calculation can end in one that is up to 0.1 eV per atom above the lowest, with another gap and another ranking of the magnetic orders.", "The ground state's moments on neptunium are the spins alone, without the orbital moments that spin–orbit coupling brings. The real moments on neptunium, and their order, may be quite different, or they may vanish.", "r²SCAN puts the filled 5f levels of neptunium too high and the empty ones too low, so the real gap may be much wider than r²SCAN's.", "The ground state's two gaps alone don't show whether spin–orbit coupling has inverted the bands.", "With spin–orbit coupling a gap in r²SCAN+rVV10 is usually too narrow, unless the bands are inverted, so it needn't be nearer the real one than the gap without.", "r²SCAN+rVV10 can choose the wrong magnetic order, or give one to a crystal that really has none."], "caution": "Some of these results are doubtful; see the notes after them.", "structure": {"cell": {"a": 7.211, "b": 4.16, "c": 7.981, "beta": 107.41}, "sites": [["Rb", "1a", 0, 0, 0], ["Rb", "1e", 0.5, 0.5, 0], ["Bi", "1f", 0, 0.5, 0.5], ["Np", "1g", 0.5, 0, 0.5], ["S", "2m", 0.2357, 0, 0.701], ["S", "2n", 0.269, 0.5, 0.3003]], "relaxed_in": "r²SCAN+rVV10", "starting_structure": "a calculated one from the Alexandria database"}, "values": {"electron_mass_mₑ": 0.53, "electron_masses_by_direction_mₑ": {"along b": 0.24, "at 5° from the normal to the bc plane": 0.9, "at 5° from c": 2.2}, "electron_density_of_states_mass_mₑ": 0.74, "effective_density_of_conduction_states_at_300_K_per_cm3": 1.6e+19, "distance_to_the_next_conduction_band_of_its_spin_eV": 0.07, "hole_mass_mₑ": 12, "hole_masses_by_direction_mₑ": {"along b": 4.3, "along c": "over 50", "normal to the bc plane": "over 50"}, "hole_density_of_states_mass_mₑ": 9.5, "effective_density_of_valence_states_at_300_K_per_cm3": 7.4e+20, "distance_to_the_next_valence_band_of_its_spin_eV": 0.03}, "ground_state": {"method": "r²SCAN+rVV10", "program": "dft", "energy_above_hull_meV_per_atom": 0, "magnetic_order": "antiferromagnetic"}, "notes_on_the_results": {"notes": ["Spin–orbit coupling, which is left out, takes much of r²SCAN+rVV10's gap, so the real masses may be far from these, and even several times lighter.", "Holes: 4.29 mₑ along b, 67 along c and 1100 normal to the bc plane, with a harmonic mean of 12.1. Their density-of-states mass, with all bands and valleys, is 9.53 mₑ. At the edge's own wavevector, the next band of its spin lies 0.05 eV lower. Among the states within 0.1 eV of the edge, that vertical distance falls to about 0.03 eV.", "The gap of these bands, 0.91 eV, is well under HSE06's, 1.83, so a light band's mass is probably too light.", "The magnetic cell is twice as large as the crystal's primitive cell. That folds the bands, so the next band can be the same one, brought from another wavevector."], "on_the_method": {"known_error": "We have no test on magnets or on bands as narrow as its holes', whose masses depend strongly on the functional, and whose real carriers often hop as small polarons."}}, "run_times": {"this_property": ["r²SCAN+rVV10 single point with band energies, 6 runs (16 atoms, 84 k-points, spin-polarised): from 88 s (bands at 320 k-points) to 3.8 min (bands at 110 k-points) on 16 vCPUs, summing to 18 min.", "BoltzTraP2, band interpolation and Boltzmann transport (16 atoms, 14 bands, 626 irreducible k-points): 19 s on 4 vCPUs (Intel Xeon).", "Together these used 4.8 vCPU-hours."]}}